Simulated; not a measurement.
{"formula": "NaBr·2H2O", "space_group": "P2_1/c", "property": "large polarons", "method": {"name": "r²SCAN+rVV10, by Fröhlich's model and Feynman's solution of it, from the band masses, the Born charges and the vibrations at Γ, with the response to a field in r²SCAN", "program": "dft", "known_error": "In our tests on six simple semiconductors and halides, the electrons' coupling lay within 20% of the value that follows from measurements in five (listed by Devreese, arXiv:cond-mat/0004497) and was half of it in CuCl (whose measured phonon we took from memory), and holes, edges of d or f bands and compounds of Pb, Bi or Po weren't tested."}, "notes": ["Spin–orbit coupling is left out. Where an edge is made of the levels of Br, other than s levels, it can change that carrier's mass severalfold, and the other values change with the mass.", "Masses are in electron masses, at the polar phonons' energy from each band edge, and α is the Fröhlich coupling. The model leaves out short-range forces, which can trap a carrier whatever its α.", "Here k is in the reciprocal vectors of the cell that is given.", "The remaining notes are on the crystal's structure and ground state.", "The gap in r²SCAN+rVV10 is typically 20 to 30% too narrow, by our tests."], "values": {"electron_frohlich_coupling": 2.98, "electron_polaron_binding_meV": 114, "electron_polaron_mass_m_e": 0.81, "hole_frohlich_coupling": null, "hole_polaron_binding_meV": null, "hole_polaron_mass_m_e": null, "mean_longitudinal_polar_phonon_meV": 37}, "structure": {"cell": {"a": 6.553, "b": 10.271, "c": 6.637, "beta": 115.31}, "sites": [["Na", "4e", 0.0099, 0.1674, 0.4533], ["O", "4e", 0.2073, 0.6851, 0.8303], ["O", "4e", 0.2211, 0.0115, 0.7234], ["H", "4e", 0.2183, 0.5969, 0.7807], ["H", "4e", 0.2434, 0.0405, 0.8714], ["H", "4e", 0.3609, 0.7036, 0.9373], ["H", "4e", 0.3707, 0.5135, 0.2392], ["Br", "4e", 0.2948, 0.1195, 0.2182]], "relaxed_in": "r²SCAN+rVV10", "starting_structure": "a calculated one from the Materials Project"}, "ground_state": {"method": "r²SCAN+rVV10", "program": "dft", "energy_above_hull_meV_per_atom": 0, "magnetic_order": "none"}, "notes_on_the_results": {"notes": ["ε∞ is 2.36 and ε₀ is 4.81, and 1/ε∞ − 1/ε₀, as a mean over directions, is 0.214. The longitudinal polar modes that screen most lie between 13 and 83 meV. One mean stands for them only roughly.", "Electrons, at Γ: the conductivity mass is 0.43, and α uses ⟨√m⟩² = 0.43. Summed over the polar modes, α is 2.98, and with a mean phonon of 37 meV the length √(ħ/2mω) is 15.7 Å. The polaron is bound by 114 meV, and its mass is 0.81.", "Holes, at Γ: the conductivity mass is 9.9, and α uses ⟨√m⟩² = 7.4. Summed over the polar modes, α is 12.38, and with a mean phonon of 37 meV the length √(ħ/2mω) is 3.7 Å. The polaron is bound by 701 meV, and its mass is 6500. With the band's anisotropy, the coupling adds to the polaron's mass, to first order, as α = 18.34 would in a round band. By direction and band, the masses run from about 0.91 to 37 or more, so one mass stands for them only roughly. The polaron's binding and mass are unsure, since so strongly coupled a carrier may well trap itself and hop, which a large polaron's model doesn't describe. Many carriers would lie further from the edge than the band was followed, so the conductivity mass and the polaron's mass are rough. None of these numbers for the holes counts as a value, since in some directions their band turns back short of the energy at which its mass is fitted, so that the fitted masses jump from one direction to the next, and since in r²SCAN+rVV10 another valley at a point near k = (0.53, 0, −0.45), or a flat stretch of the band, lies within 0.05 eV of their edge, and the model leaves that out.", "Each band within 0.12 eV of an edge is calculated out to 0.4 Å⁻¹ from it, and interpolated smoothly between the calculated directions. The conductivity mass is from the carriers' mean squared speed in those bands, by Boltzmann's weights. Their kT is set to two fifths of the phonons' energy, so that a parabolic band's current would be carried at that energy.", "For the coupling and the range of masses, a band is taken as a parabola in each direction, which understates α and the polaron's mass where it flattens further out. Where it doesn't reach the phonons' energy, the parabola is fitted where it comes nearest to that, and is rough. In the coupling, a split-off band counts by its Boltzmann factor at 300 K, or is left out if it's over 0.04 eV away and flat in some direction. A polaron's mass is the conductivity mass times the factor that Feynman's whole solution gives for the ellipsoid that best fits its band."]}, "run_times": {"this_property": ["r²SCAN+rVV10 finite-difference Γ-point phonons with their ground state (32 atoms, 24 k-points): 2.5 min on 16 vCPUs (AMD EPYC).", "r²SCAN DFPT permittivity and Born charges with their ground state (32 atoms, 24 k-points, further k-points of its own for the field's response): 20 s on 16 vCPUs (AMD EPYC).", "r²SCAN+rVV10 single point with band energies, 3 runs (32 atoms, 24 k-points): from 5 s (bands at 10 k-points) to 12 s (bands at 105 k-points) on 16 vCPUs (AMD EPYC), summing to 23 s.", "Together these used 51 vCPU-minutes."]}}